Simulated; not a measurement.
{"subject": "Diffusion of Si along the coincidence interface of Cu(111) with C-terminated 3C-SiC(-1-1-1)", "series": ["Solutes and the host's own atoms diffusing along the coincidence interface of Cu(111) with C-terminated 3C-SiC(-1-1-1), in which the moving element changes", "Diffusion of Si along interfaces of Cu (fcc), in which the liner or cap changes"], "method": "Plane-wave PAW r²SCAN, at a cutoff of 450 eV, with no spin–orbit coupling, zero-point energy, tunnelling or entropy. The periodic cell has 163 sites and one defect, 9.1 Å from its images. Its size is fixed, as are the atoms at its second interface, 14.4 Å away through the Cu and 10.3 Å on the other side. The perfect crystal's cell has 108 sites, and meshes that are about as dense. A learned potential proposed the defect's forms and the hops between them, some of several atoms at once, from 4.5 Å into the Cu, where heights are negative, to 1.0 Å beyond the interface. The guest wasn't tried on the sites of the SiC or inside that, where it may lie lower. An optimiser of ours then relaxed on r²SCAN's forces the forms that might be lowest, and the forms and saddles of the lowest routes, aiming at 0.03 eV/Å, on 6 k-points and with a Gaussian smearing of 0.25 eV. Those runs had no spin. It passed by those of the host's hops that the potential, corrected by the case's DFT results, put about 0.3 eV or more under their route's top. Hops in which atoms pass from site to site in a ring round the cell were left out. Each relaxed hop was traced from end to end, in steps that move no atom by more than about 1 Å, so a short one may have no points but its ends and its top. No frequencies were calculated. Each energy is a single point on 34 k-points, with a search for lower electronic states, extrapolated from a smearing of 0.15 eV. There the program solves a few k-points and interpolates to the rest, and the search's trials take a coarser mesh. The other methods are such single points on r²SCAN's deciding structures, on 34 k-points, scaled to their own volume of Cu: PBEsol (390 eV, lengths × 0.9964) and RPBE (390 eV, lengths × 1.0269). Lengths, charges and moments are r²SCAN's. A route is a chain of hops that carries Si on without end, at least partly along the named direction, and its migration barrier is its highest point over that defect's lowest form. A guest and its vacancy or extra atom travel together, within about half the cell's width, so routes on which they part are left out. Each activation energy counts from the lowest state in its own cell, so where the interface binds the mover it can have a higher one than the crystal and still carry more. An activation energy adds the cost of forming that defect from the lowest state of Si in the same cell, with the host's atoms taken from or given to the perfect crystal.", "known_errors": "In random cases without a gap, a second search, twice as hard and on another potential, changed the easiest direction's value by 0.03 eV on average (2% of the mean value), and by over 0.1 eV in 4 of 32, and the other direction's by 0.02 eV on average (1% of the mean value), and by over 0.1 eV in 3 of 32. In tests, mostly of metals' grain boundaries, a new search in a cell of about twice the area changed the easiest direction's value by 0.15 eV on average (8% of the mean value), and by over 0.1 eV in 7 of 12, and the other direction's by 0.13 eV on average (6% of the mean value), and by over 0.1 eV in 3 of 11. One ordered boundary or interface at 0 K isn't a real one, which is more disordered and has many routes.", "lab_check": "This sort missed its lab check, of activation energies along wires' interfaces. Differences between liners or caps were off by 0.39 eV, or 128% of their measured size. Real liners and caps are often amorphous, and ours are crystals.", "clean_interface": {"method": "r²SCAN", "surface_cells_of_wire_and_partner": [13, 9], "angle_between_their_shortest_lattice_vectors_deg": 13.9, "wire_strain_percent": 0, "partner_principal_strains_percent": [-1.4, -1.4], "wire_thickness_A": 14.4, "partner_thickness_A": 10.3, "wire_atoms_in_a_full_layer": 13, "wire_atoms_added_at_the_interface": 0, "wires_outer_layers": [{"atoms": 13, "spacing_from_the_partners_first_layer_A": 1.86}], "pairs_across_the_interface": {"Cu-C": {"shortest_A": 1.98, "within_2.5_A": {"pairs_per_nm2": 26.4, "mean_A": 2.25}}, "Cu-Si": {"shortest_A": 2.51, "within_2.92_A": {"pairs_per_nm2": 16.7, "mean_A": 2.69}}}, "work_of_separation_J_m2": 3.07, "work_of_parting_one_layer_within_the_wire_J_m2": 3.39, "found_by": "learned potentials' searches over translations and the number of the wire's atoms, with the lowest forms relaxed in r²SCAN. The orientation and termination were chosen, and the interface was kept sharp."}, "doubts": ["Some of these results are doubtful; see the notes after them."], "in_the_perfect_crystal": [{"defect": "Si on a site", "searched": {"PET-MAD": {"starts": 5, "forms": 1}, "r²SCAN": {"forms": 1}}, "forms": [{"form": "A", "Si": {"neighbours_A": {"Cu": [2.52, 2.52, 2.52, 2.52, 2.52, 2.52, 2.52, 2.52, 2.52, 2.52, 2.52, 2.52]}, "next_atom_beyond_those_A": 3.6, "Voronoi_volume_A3": 11.3, "from_the_nearest_Cu_site_A": 0.0, "Bader_charge_e": 0.1}, "over_the_lowest_form_eV": {"r²SCAN": 0.0}}], "lowest_form_over_the_lowest_state_of_Si_here_eV": {"r²SCAN": 0.0, "PBEsol": 0.0, "RPBE": 0.0}}, {"defect": "Si in place of Cu, with one Cu vacancy", "searched": {"PET-MAD": {"starts": 20, "forms": 6, "paths": 10}, "r²SCAN": {"forms": 3, "paths": 2}}, "forms": [{"form": "A", "Si": {"neighbours_A": {"Cu": [2.48, 2.48, 2.48, 2.48, 2.51, 2.52, 2.52, 2.52, 2.52, 2.52, 2.53]}, "next_atom_beyond_those_A": 3.58, "Voronoi_volume_A3": 11.9, "from_the_nearest_Cu_site_A": 0.01, "Bader_charge_e": 0.11}, "emptiest_Cu_site_before_it_was_emptied": {"neighbours_A": {"Cu": [2.53, 2.53, 2.53, 2.53, 2.53, 2.53, 2.53, 2.53, 2.53, 2.53, 2.53, 2.53]}, "next_atom_beyond_those_A": 3.58, "Voronoi_volume_A3": 11.4}, "nearest_atom_to_that_site_now_A": 2.47, "Si_to_that_A": 2.52, "over_the_lowest_form_eV": {"r²SCAN": 0.0}}, {"form": "B", "Si": {"neighbours_A": {"Cu": [2.5, 2.5, 2.5, 2.5, 2.51, 2.51, 2.52, 2.52, 2.53, 2.53, 2.53, 2.53]}, "next_atom_beyond_those_A": 3.6, "Voronoi_volume_A3": 11.3, "from_the_nearest_Cu_site_A": 0.03, "Bader_charge_e": 0.09}, "emptiest_Cu_site_before_it_was_emptied": {"neighbours_A": {"Cu": [2.53, 2.53, 2.53, 2.53, 2.53, 2.53, 2.53, 2.53, 2.53, 2.53, 2.53, 2.53]}, "next_atom_beyond_those_A": 3.58, "Voronoi_volume_A3": 11.4}, "nearest_atom_to_that_site_now_A": 2.49, "Si_to_that_A": 3.54, "over_the_lowest_form_eV": {"r²SCAN": 0.04}}], "lowest_form_over_the_lowest_state_of_Si_here_eV": {"r²SCAN": 1.04, "PBEsol": 1.14, "RPBE": 0.91}, "main_hops": [{"hop": 1, "between_forms": ["A", "A"], "atoms_that_move_A": [["Cu", 2.42]], "Cu_at_the_top": {"neighbours_A": {"Si": [2.29], "Cu": [2.33, 2.35, 2.36, 2.67, 2.67, 2.76, 2.76]}, "next_atom_beyond_those_A": 3.26, "Voronoi_volume_A3": 14.3, "Bader_charge_e": 0.02}, "top_over_its_two_ends_eV": {"r²SCAN": [0.69, 0.69]}, "top_over_the_lowest_form_eV": {"r²SCAN": 0.69}}, {"hop": 2, "between_forms": ["A", "A"], "atoms_that_move_A": [["Si", 2.52]], "Si_at_the_top": {"neighbours_A": {"Cu": [2.28, 2.29, 2.29, 2.29, 2.72, 2.72, 2.72, 2.73]}, "next_atom_beyond_those_A": 3.33, "Voronoi_volume_A3": 14.1, "Bader_charge_e": 0.31}, "top_over_its_two_ends_eV": {"r²SCAN": [0.77, 0.77]}, "top_over_the_lowest_form_eV": {"r²SCAN": 0.77}}], "lowest_route_in_any_direction": {"hops_in_a_repeat": 4, "repeat_A": 2.53, "highest_hop": 2, "migration_barrier_eV": {"r²SCAN": 0.77, "PBEsol": 0.73, "RPBE": 0.65}}}, {"defect": "Si as an interstitial, or on a site beside an interstitial Cu atom", "not_calculated": "The learned potential put this defect's forms, and any routes that it found, over 1 eV above another's."}], "at_the_interface": [{"defect": "Si on a site", "searched": {"PET-MAD": {"starts": 26, "forms": 10}, "r²SCAN": {"forms": 1}}, "forms": [{"form": "A", "Si": {"height_A": -0.94, "neighbours_A": {"C": [1.91]}, "next_atom_beyond_those_A": 2.51, "Voronoi_volume_A3": 11.1, "from_the_nearest_Cu_site_A": 0.06, "Bader_charge_e": 0.74}, "over_the_lowest_form_eV": {"r²SCAN": 0.0}}], "lowest_form_over_the_lowest_state_of_Si_here_eV": {"r²SCAN": 0.0, "PBEsol": 0.0, "RPBE": 0.0}}, {"defect": "Si in place of Cu, with one Cu vacancy", "searched": {"PET-MAD": {"starts": 240, "forms": 209, "paths": 298}, "r²SCAN": {"forms": 17, "paths": 10, "further_tops_looked_at": 7}}, "forms": [{"form": "A", "Si": {"height_A": -0.94, "neighbours_A": {"C": [1.9]}, "next_atom_beyond_those_A": 2.49, "Voronoi_volume_A3": 11.1, "from_the_nearest_Cu_site_A": 0.09, "Bader_charge_e": 0.78}, "emptiest_Cu_site_before_it_was_emptied": {"height_A": -0.91, "neighbours_A": {"C": [2.29, 2.49, 2.94], "Cu": [2.43, 2.47, 2.47, 2.52, 2.55, 2.56, 2.57, 2.57, 2.61], "Si": [2.51]}, "next_atom_beyond_those_A": 3.51, "Voronoi_volume_A3": 11.3}, "nearest_atom_to_that_site_now_A": 2.29, "Si_to_that_A": 4.32, "over_the_lowest_form_eV": {"r²SCAN": 0.0}}, {"form": "B", "Si": {"height_A": -0.94, "neighbours_A": {"C": [1.91]}, "next_atom_beyond_those_A": 2.49, "Voronoi_volume_A3": 11.2, "from_the_nearest_Cu_site_A": 0.08, "Bader_charge_e": 0.78}, "emptiest_Cu_site_before_it_was_emptied": {"height_A": -0.87, "neighbours_A": {"C": [2.27, 2.46, 2.89], "Cu": [2.42, 2.49, 2.49, 2.54, 2.56, 2.57, 2.58, 2.6, 2.61], "Si": [2.71]}, "next_atom_beyond_those_A": 3.08, "Voronoi_volume_A3": 11.4}, "nearest_atom_to_that_site_now_A": 2.29, "Si_to_that_A": 4.35, "over_the_lowest_form_eV": {"r²SCAN": 0.03}}, {"form": "C", "Si": {"height_A": -0.96, "neighbours_A": {"C": [1.91]}, "next_atom_beyond_those_A": 2.36, "Voronoi_volume_A3": 12.1, "from_the_nearest_Cu_site_A": 0.18, "Bader_charge_e": 0.85}, "emptiest_Cu_site_before_it_was_emptied": {"height_A": -0.91, "neighbours_A": {"C": [2.29, 2.49, 2.94], "Cu": [2.43, 2.47, 2.47, 2.52, 2.55, 2.56, 2.57, 2.57, 2.61], "Si": [2.51]}, "next_atom_beyond_those_A": 3.51, "Voronoi_volume_A3": 11.3}, "nearest_atom_to_that_site_now_A": 2.26, "Si_to_that_A": 2.26, "over_the_lowest_form_eV": {"r²SCAN": 0.1}}, {"form": "D", "Si": {"height_A": -0.94, "neighbours_A": {"C": [1.92]}, "next_atom_beyond_those_A": 2.4, "Voronoi_volume_A3": 11.2, "from_the_nearest_Cu_site_A": 0.31, "Bader_charge_e": 0.8}, "emptiest_Cu_site_before_it_was_emptied": {"height_A": -0.87, "neighbours_A": {"C": [2.27, 2.46, 2.89], "Cu": [2.42, 2.49, 2.49, 2.54, 2.56, 2.57, 2.58, 2.6, 2.61], "Si": [2.71]}, "next_atom_beyond_those_A": 3.08, "Voronoi_volume_A3": 11.4}, "nearest_atom_to_that_site_now_A": 2.06, "Si_to_that_A": 4.4, "over_the_lowest_form_eV": {"r²SCAN": 0.22}}, {"form": "E", "Si": {"height_A": -0.95, "neighbours_A": {"C": [1.94]}, "next_atom_beyond_those_A": 2.42, "Voronoi_volume_A3": 11.6, "from_the_nearest_Cu_site_A": 0.23, "Bader_charge_e": 0.78}, "emptiest_Cu_site_before_it_was_emptied": {"height_A": -0.91, "neighbours_A": {"C": [2.29, 2.49, 2.94], "Cu": [2.43, 2.47, 2.47, 2.52, 2.55, 2.56, 2.57, 2.57, 2.61], "Si": [2.51]}, "next_atom_beyond_those_A": 3.51, "Voronoi_volume_A3": 11.3}, "nearest_atom_to_that_site_now_A": 2.23, "Si_to_that_A": 2.76, "over_the_lowest_form_eV": {"r²SCAN": 0.28}}], "lowest_form_over_the_lowest_state_of_Si_here_eV": {"r²SCAN": 0.55, "PBEsol": 0.68, "RPBE": 0.45}, "main_hops": [{"hop": 1, "between_forms": ["one that isn't listed", "one that isn't listed"], "atoms_that_move_A": [["Cu", 3.0]], "Cu_at_the_top": {"height_A": -0.85, "neighbours_A": {"Si": [2.24, 2.42], "C": [2.24, 2.43, 2.87], "Cu": [2.33, 2.38, 2.72, 2.73, 2.81]}, "next_atom_beyond_those_A": 3.38, "Voronoi_volume_A3": 13.4, "Bader_charge_e": 0.22}, "top_over_the_lowest_form_eV": {"r²SCAN": 1.16}}, {"hop": 2, "between_forms": ["one that isn't listed", "one that isn't listed"], "atoms_that_move_A": [["Cu", 2.98]], "Cu_at_the_top": {"height_A": -0.82, "neighbours_A": {"C": [2.26, 2.39, 2.85], "Cu": [2.28, 2.3, 2.43, 2.6, 2.78, 2.79], "Si": [2.43]}, "next_atom_beyond_those_A": 3.22, "Voronoi_volume_A3": 13.2, "Bader_charge_e": 0.3}, "top_over_the_lowest_form_eV": {"r²SCAN": 1.17}}, {"hop": 3, "between_forms": ["C", "one that isn't listed"], "atoms_that_move_A": [["Si", 2.7], ["Cu", 2.52]], "Si_at_the_top": {"height_A": -0.79, "neighbours_A": {"C": [2.04, 2.46], "Cu": [2.32, 2.39, 2.43, 2.51, 2.52, 2.53, 2.63], "Si": [2.68]}, "next_atom_beyond_those_A": 2.76, "Voronoi_volume_A3": 11.1, "Bader_charge_e": 0.88}, "top_over_the_lowest_form_eV": {"r²SCAN": 1.18}}, {"hop": 4, "between_forms": ["D", "E"], "atoms_that_move_A": [["Si", 2.67], ["Cu", 2.62], ["Cu", 2.52]], "Si_at_the_top": {"height_A": -0.9, "neighbours_A": {"C": [1.94], "Cu": [2.3, 2.35, 2.35, 2.57, 2.61]}, "next_atom_beyond_those_A": 2.69, "Voronoi_volume_A3": 12.8, "Bader_charge_e": 0.98}, "top_over_its_two_ends_eV": {"r²SCAN": [1.05, 1.0]}, "top_over_the_lowest_form_eV": {"r²SCAN": 1.27}}], "lowest_route_along_[-101]": {"hops_in_a_repeat": 23, "repeat_A": {"[-101]": 8.85, "[1-21]": 2.19}, "highest_hop": 4, "migration_barrier_eV": {"r²SCAN": 1.27, "PBEsol": 1.26, "RPBE": 1.03}}, "lowest_route_along_[1-21]": {"hops_in_a_repeat": 23, "repeat_A": {"[-101]": 8.85, "[1-21]": 2.19}, "highest_hop": 4, "migration_barrier_eV": {"r²SCAN": 1.27, "PBEsol": 1.26, "RPBE": 1.03}}}, {"defect": "Si as an interstitial, or on a site beside an interstitial Cu atom", "not_calculated": "The learned potential put this defect's forms, and any routes that it found, over 1 eV above another's."}], "result": {"in the perfect crystal": {"carried_in_r²SCAN_by": "Si in place of Cu, with one Cu vacancy", "activation_energy_eV": {"r²SCAN": 1.82, "PBEsol": 1.87, "RPBE": 1.56}}, "along [-101]": {"carried_in_r²SCAN_by": "Si in place of Cu, with one Cu vacancy", "activation_energy_eV": {"r²SCAN": 1.83, "PBEsol": 1.94, "RPBE": 1.48}}, "along [1-21]": {"carried_in_r²SCAN_by": "Si in place of Cu, with one Cu vacancy", "activation_energy_eV": {"r²SCAN": 1.83, "PBEsol": 1.94, "RPBE": 1.48}}, "segregation_energy_eV_negative_if_bound": {"r²SCAN": -0.56, "PBEsol": -0.55, "RPBE": -0.53}, "easiest_top_over_the_lowest_state_in_the_perfect_crystal_eV": {"r²SCAN": 1.26, "PBEsol": 1.39, "RPBE": 0.95}, "easiest_direction_less_the_perfect_crystal_eV": {"r²SCAN": 0.01, "PBEsol": 0.08, "RPBE": -0.08}, "agreement": "The methods disagree on the sign. In RPBE the activation energy is lower along the interface. In PBEsol the activation energy is higher along the interface. In r²SCAN the difference is within 0.05 eV of zero. They span 0.16 eV, or 200% of the largest.", "with_the_segregation_energy_counted": {"about": "That difference plus the segregation energy is the change in the activation energy of the flux of Si, while it's dilute and in equilibrium with the perfect crystal. A strongly bound one soon fills its sites, and then gains less.", "easiest_direction_less_the_perfect_crystal_eV": {"r²SCAN": -0.55, "PBEsol": -0.47, "RPBE": -0.61}, "agreement": "The methods agree on the sign. In r²SCAN, PBEsol and RPBE that flux has a lower activation energy along the interface. They span 0.14 eV, or 23% of the largest."}, "log10_rates": {"about": "The common logarithm of (kT/h) exp(−E/kT), per second, with that activation energy as E. The prefactor is assumed, and entropies and correlation are left out, so it may be off by a few powers of ten.", "at_100_C": {"easiest direction": {"r²SCAN": -11.8, "PBEsol": -13.3, "RPBE": -7.1, "spread": 6.2}, "perfect crystal": {"r²SCAN": -11.7, "PBEsol": -12.4, "RPBE": -8.2, "spread": 4.2}}, "at_400_C": {"easiest direction": {"r²SCAN": -0.6, "PBEsol": -1.4, "RPBE": 2.1, "spread": 3.5}, "perfect crystal": {"r²SCAN": -0.5, "PBEsol": -0.9, "RPBE": 1.5, "spread": 2.4}}}}, "structures": {"of": "Si in place of Cu, with one Cu vacancy, at the interface, relaxed in r²SCAN", "cell_A": [[8.8487, 2.1895, 0.0], [-6.3205, 6.5684, 0.0], [0.0, 0.0, 24.6943]], "interface_at_z_A": 12.35, "symbols": "C C C C C C C C C Si Si Si Si Si Si Si Si Si Cu Cu Cu Cu Cu Cu Cu Cu Cu Cu Cu Cu Cu C C C C C C C C C Si Si Si Si Si Si Si Si Si C C C C C C C C C Si Si Si Si Si Si Si Si Si C C C C C C C C C Si Si Si Si Si Si Si Si Si Cu Cu Cu Cu Cu Cu Cu Cu Cu Cu Cu Cu Cu Cu Cu Cu Cu Cu Cu Cu Cu Cu Cu Cu Cu Cu Cu Cu Cu Cu Cu Cu Cu Cu Cu Cu Cu Cu Cu Cu Cu Cu Cu Cu Cu Cu Cu Cu Cu Cu Cu Cu Cu Cu Cu Cu Cu Cu Cu Cu Cu Cu Cu Cu Cu Cu Cu Cu Cu Cu Cu Cu Cu Cu Cu Cu Si", "lowest_form_A": [[4.63, 6.55, 20.83], [0.0, 0.0, 20.83], [1.68, 5.85, 20.83], [-2.1, 2.19, 20.83], [5.89, 1.47, 20.83], [-1.26, 5.11, 20.84], [3.79, 3.65, 20.83], [-3.38, 7.29, 20.83], [0.86, 2.93, 20.83], [-2.52, 3.89, 21.5], [-4.64, 6.06, 21.48], [3.36, 5.35, 21.5], [-0.4, 1.71, 21.48], [1.25, 7.56, 21.48], [0.43, 4.63, 21.5], [5.48, 3.18, 21.5], [-1.69, 6.81, 21.5], [2.54, 2.43, 21.5], [5.08, 4.35, 23.7], [3.79, 6.54, 23.66], [0.0, 0.0, 23.53], [-1.2, 2.2, 23.7], [-2.51, 4.33, 23.79], [-3.81, 6.51, 23.7], [1.3, 2.2, 23.66], [0.04, 4.42, 23.79], [-1.32, 6.58, 23.79], [3.76, 2.18, 23.7], [2.54, 4.41, 23.7], [1.23, 6.62, 23.7], [6.3, 2.21, 23.66], [-0.42, 8.01, 13.28], [3.79, 3.64, 13.24], [2.95, 0.74, 13.3], [1.69, 5.82, 13.24], [0.83, 2.9, 13.27], [-0.0, -0.0, 13.31], [-1.3, 5.13, 13.21], [6.72, 4.38, 13.28], [-4.22, 4.39, 13.3], [1.26, 7.51, 13.88], [5.47, 3.15, 13.87], [-1.7, 6.81, 13.9], [3.37, 5.35, 13.88], [2.5, 2.44, 13.88], [-4.62, 6.09, 13.9], [0.39, 4.61, 13.78], [-0.43, 1.71, 13.89], [-2.54, 3.9, 13.88], [5.47, 3.16, 15.78], [3.37, 5.35, 15.78], [2.52, 2.44, 15.79], [1.26, 7.53, 15.78], [0.41, 4.62, 15.74], [-0.43, 1.7, 15.79], [-1.69, 6.81, 15.8], [-2.53, 3.9, 15.79], [-4.64, 6.09, 15.8], [7.16, 2.67, 16.41], [5.05, 4.86, 16.41], [4.21, 1.95, 16.41], [2.95, 7.05, 16.41], [2.09, 4.14, 16.39], [1.26, 1.22, 16.41], [-0.0, 6.31, 16.4], [-0.84, 3.41, 16.4], [-2.95, 5.6, 16.42], [5.06, 4.86, 18.31], [2.95, 7.05, 18.31], [2.1, 4.14, 18.3], [7.16, 2.67, 18.3], [-0.0, 6.32, 18.3], [-0.84, 3.41, 18.3], [4.21, 1.95, 18.31], [-2.95, 5.59, 18.31], [1.26, 1.22, 18.31], [-2.1, 2.19, 18.93], [4.63, 6.56, 18.93], [3.79, 3.65, 18.93], [-0.0, -0.0, 18.93], [1.68, 5.84, 18.93], [0.84, 2.92, 18.93], [5.89, 1.46, 18.93], [-1.26, 5.11, 18.94], [-3.38, 7.29, 18.94], [6.34, 3.67, 1.1], [5.05, 5.83, 1.12], [-5.06, 5.83, 1.06], [0.03, 1.46, 1.06], [-1.24, 3.65, 1.13], [-2.52, 5.83, 1.13], [2.55, 1.45, 1.1], [1.3, 3.64, 1.12], [0.01, 5.86, 1.13], [5.07, 1.49, 1.12], [3.81, 3.65, 1.12], [2.53, 5.84, 1.1], [1.28, 8.05, 1.06], [7.62, 2.93, 3.14], [-2.5, 2.93, 3.17], [-3.78, 5.11, 3.17], [1.29, 0.73, 3.14], [0.04, 2.92, 3.17], [-1.24, 5.12, 3.18], [-2.5, 7.31, 3.18], [2.56, 2.92, 3.18], [1.29, 5.11, 3.18], [0.03, 7.32, 3.16], [5.09, 2.94, 3.18], [3.81, 5.12, 3.18], [2.55, 7.31, 3.14], [-2.49, 4.39, 5.23], [-3.75, 6.58, 5.23], [1.31, 2.19, 5.24], [0.04, 4.38, 5.23], [-1.21, 6.58, 5.23], [3.84, 2.2, 5.24], [2.56, 4.39, 5.24], [1.31, 6.58, 5.23], [6.37, 2.21, 5.23], [5.1, 4.39, 5.24], [3.82, 6.58, 5.23], [0.04, 0.01, 5.22], [-1.22, 2.2, 5.23], [-1.23, 3.66, 7.3], [-2.46, 5.87, 7.29], [2.59, 1.47, 7.32], [1.32, 3.65, 7.3], [0.06, 5.84, 7.3], [5.13, 1.48, 7.29], [3.85, 3.66, 7.3], [2.58, 5.85, 7.31], [1.33, 8.05, 7.3], [6.38, 3.67, 7.31], [5.1, 5.86, 7.29], [-5.0, 5.86, 7.31], [0.05, 1.46, 7.3], [0.02, 2.95, 9.33], [-1.17, 5.12, 9.38], [-2.4, 7.33, 9.38], [2.59, 2.93, 9.38], [1.33, 5.06, 9.38], [0.09, 7.27, 9.34], [5.12, 2.94, 9.37], [3.85, 5.12, 9.37], [2.62, 7.31, 9.39], [7.64, 2.93, 9.39], [-2.5, 2.96, 9.37], [-3.68, 5.16, 9.35], [1.33, 0.77, 9.4], [1.18, 2.36, 11.37], [-1.1, 6.49, 11.48], [3.82, 2.24, 11.49], [2.62, 4.41, 11.49], [1.43, 6.5, 11.36], [6.36, 2.07, 11.38], [5.15, 4.39, 11.49], [4.0, 6.64, 11.38], [-1.29, 2.17, 11.39], [-2.34, 4.44, 11.44], [-3.7, 6.7, 11.39], [0.06, 0.03, 11.41]], "top_of_the_easiest_route_A": [[4.63, 6.55, 20.83], [0.0, 0.0, 20.83], [1.68, 5.85, 20.83], [-2.1, 2.19, 20.83], [5.89, 1.47, 20.83], [-1.26, 5.11, 20.84], [3.79, 3.65, 20.83], [-3.38, 7.29, 20.83], [0.86, 2.93, 20.83], [-2.52, 3.89, 21.5], [-4.64, 6.06, 21.48], [3.36, 5.35, 21.5], [-0.4, 1.71, 21.48], [1.25, 7.56, 21.48], [0.43, 4.63, 21.5], [5.48, 3.18, 21.5], [-1.69, 6.81, 21.5], [2.54, 2.43, 21.5], [5.08, 4.35, 23.7], [3.79, 6.54, 23.66], [0.0, 0.0, 23.53], [-1.2, 2.2, 23.7], [-2.51, 4.33, 23.79], [-3.81, 6.51, 23.7], [1.3, 2.2, 23.66], [0.04, 4.42, 23.79], [-1.32, 6.58, 23.79], [3.76, 2.18, 23.7], [2.54, 4.41, 23.7], [1.23, 6.62, 23.7], [6.3, 2.21, 23.66], [-0.5, 7.98, 13.27], [3.68, 3.58, 13.22], [2.86, 0.67, 13.3], [1.59, 5.76, 13.26], [0.68, 2.84, 13.21], [-0.1, -0.06, 13.33], [-1.35, 5.08, 13.29], [6.64, 4.33, 13.34], [-4.3, 4.33, 13.33], [1.18, 7.47, 13.89], [5.36, 3.12, 13.88], [-1.78, 6.77, 13.89], [3.29, 5.29, 13.87], [2.42, 2.37, 13.81], [-4.72, 6.03, 13.89], [0.31, 4.57, 13.89], [-0.55, 1.62, 13.96], [-2.62, 3.86, 13.89], [5.4, 3.12, 15.79], [3.31, 5.31, 15.78], [2.44, 2.4, 15.75], [1.2, 7.49, 15.8], [0.36, 4.58, 15.78], [-0.49, 1.66, 15.83], [-1.75, 6.78, 15.79], [-2.59, 3.86, 15.8], [-4.7, 6.04, 15.8], [7.09, 2.63, 16.42], [5.0, 4.83, 16.41], [4.14, 1.91, 16.4], [2.89, 7.01, 16.41], [2.05, 4.1, 16.4], [1.21, 1.18, 16.42], [-0.06, 6.29, 16.42], [-0.91, 3.38, 16.43], [-3.01, 5.56, 16.42], [5.02, 4.84, 18.31], [2.91, 7.03, 18.31], [2.07, 4.12, 18.31], [7.12, 2.65, 18.31], [-0.04, 6.3, 18.31], [-0.87, 3.39, 18.32], [4.17, 1.93, 18.3], [-2.98, 5.57, 18.32], [1.23, 1.2, 18.31], [-2.13, 2.17, 18.94], [4.6, 6.54, 18.94], [3.76, 3.63, 18.93], [-0.03, -0.02, 18.93], [1.65, 5.82, 18.93], [0.82, 2.9, 18.94], [5.86, 1.44, 18.93], [-1.3, 5.09, 18.95], [-3.4, 7.28, 18.94], [6.42, 3.72, 1.1], [5.13, 5.88, 1.12], [-4.98, 5.88, 1.06], [0.11, 1.51, 1.06], [-1.16, 3.7, 1.12], [-2.45, 5.88, 1.12], [2.63, 1.5, 1.1], [1.37, 3.69, 1.11], [0.09, 5.9, 1.11], [5.15, 1.53, 1.11], [3.88, 3.7, 1.12], [2.61, 5.89, 1.09], [1.36, 8.1, 1.04], [7.77, 3.02, 3.14], [-2.36, 3.02, 3.17], [-3.62, 5.21, 3.16], [1.44, 0.82, 3.15], [0.18, 3.0, 3.16], [-1.08, 5.21, 3.16], [-2.35, 7.4, 3.17], [2.71, 3.01, 3.17], [1.45, 5.2, 3.15], [0.18, 7.41, 3.15], [5.24, 3.02, 3.18], [3.96, 5.2, 3.17], [2.7, 7.4, 3.14], [-2.26, 4.53, 5.21], [-3.53, 6.71, 5.23], [1.52, 2.32, 5.24], [0.28, 4.52, 5.2], [-0.99, 6.71, 5.22], [4.06, 2.33, 5.24], [2.79, 4.51, 5.23], [1.53, 6.72, 5.22], [6.59, 2.34, 5.23], [5.32, 4.52, 5.24], [4.05, 6.72, 5.21], [0.26, 0.15, 5.23], [-1.01, 2.33, 5.22], [-0.91, 3.86, 7.24], [-2.17, 6.03, 7.27], [2.86, 1.64, 7.32], [1.62, 3.82, 7.28], [0.38, 6.03, 7.28], [5.42, 1.64, 7.29], [4.14, 3.82, 7.3], [2.89, 6.03, 7.27], [1.62, 8.23, 7.32], [6.66, 3.84, 7.31], [5.39, 6.05, 7.25], [-4.72, 6.04, 7.29], [0.32, 1.66, 7.32], [0.43, 3.21, 9.34], [-0.81, 5.39, 9.32], [-2.1, 7.54, 9.36], [2.96, 3.1, 9.39], [1.77, 5.31, 9.33], [0.47, 7.52, 9.38], [5.5, 3.13, 9.39], [4.27, 5.3, 9.35], [2.99, 7.49, 9.35], [7.98, 3.2, 9.48], [-2.11, 3.23, 9.26], [-3.36, 5.38, 9.35], [1.64, 0.98, 9.39], [0.58, 4.69, 11.37], [-0.81, 6.84, 11.44], [4.33, 2.47, 11.47], [3.15, 4.51, 11.4], [1.89, 6.65, 11.41], [6.88, 2.22, 11.54], [4.46, 6.68, 11.36], [0.47, 0.1, 11.4], [-2.6, 2.33, 11.39], [-1.89, 4.68, 11.37], [-3.37, 6.9, 11.36], [0.01, 2.41, 11.45]]}, "notes_on_the_results": {"doubts": ["For Si in place of Cu, with one Cu vacancy, at the interface: at its highest point in either direction the two sides have sheared by 0.6 Å, which one defect couldn't do to a wide interface, so that barrier may depend on the cell's width.", "For Si in place of Cu, with one Cu vacancy, at the interface: its highest hop along [-101] moves 3 atoms at once, by 7.8 Å in all, in a cell only 9.1 Å wide, so its barrier may depend on that width.", "For Si in place of Cu, with one Cu vacancy, at the interface: its highest hop along [1-21] moves 3 atoms at once, by 7.8 Å in all, in a cell only 9.1 Å wide, so its barrier may depend on that width."]}, "run_times": ["search for forms and paths on the learned potential PET-MAD, 15 runs (107 to 163 atoms): 3 to 3,763 s each on 8 vCPUs (AMD EPYC, Intel Xeon).", "search for forms and paths on the learned potential PET-MAD, 2 runs (162 to 164 atoms): 3,160 to 6,282 s each on 16 vCPUs (AMD EPYC, Intel Xeon).", "force constants on the learned potential PET-MAD, from which DFT's optimiser starts, 9 runs (162 to 163 atoms): 52 to 292 s each on 8 vCPUs (AMD EPYC, Intel Xeon).", "r²SCAN relaxations of forms, paths and saddles in the DFT code, 12 runs (162 to 163 atoms): 11 to 135 s each on one H100.", "r²SCAN single point, with a search for lower electronic states, in the DFT code, 11 runs (162 to 163 atoms): 41 to 46 s each on one H100.", "PBEsol stresses of the perfect crystal, for its lattice, in the DFT code (1 atoms): 4 s on 16 vCPUs (AMD EPYC).", "PBEsol single point, with a search for lower electronic states, in the DFT code, 4 runs (162 to 163 atoms): 24 to 26 s each on one H100.", "RPBE stresses of the perfect crystal, for its lattice, in the DFT code (1 atoms): 5 s on 16 vCPUs (AMD EPYC).", "RPBE single point, with a search for lower electronic states, in the DFT code, 4 runs (162 to 163 atoms): 24 to 37 s each on one H100.", "PBEsol single point, with a search for lower electronic states, in the DFT code (163 atoms): 26 s on one H200.", "RPBE single point, with a search for lower electronic states, in the DFT code (163 atoms): 27 s on one H200.", "r²SCAN relaxations of forms, paths and saddles in the DFT code, 5 runs (107 to 108 atoms): 242 to 568 s each on 8 vCPUs (AMD EPYC, Intel Xeon).", "r²SCAN single point, with a search for lower electronic states, in the DFT code, 5 runs (107 to 108 atoms): 30 to 44 s each on one H200.", "PBEsol single point, with a search for lower electronic states, in the DFT code, 5 runs (107 to 108 atoms): 364 to 678 s each on 8 vCPUs (AMD EPYC, AMD EPYC 9755, Intel Xeon).", "RPBE single point, with a search for lower electronic states, in the DFT code, 5 runs (107 to 108 atoms): 389 to 757 s each on 8 vCPUs (AMD EPYC, AMD EPYC 9755, Intel Xeon).", "r²SCAN single point, with a search for lower electronic states, in the DFT code (108 atoms): 371 s on 16 vCPUs (AMD EPYC)."]}